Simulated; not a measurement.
{"fragment": "H", "formula": "H", "face": "NbSi₂(10-12)", "about": "Part of a network of reactions for the thermal atomic layer deposition of NbSi2 on itself. The slab was cut from the crystal at rev-vdW-DF2's lattice (a = 4.810, c = 6.607 Å), and is 7.6 Å thick, with its lowest 52% of atoms held and Si outermost. In rev-vdW-DF2 it had the lowest surface energy, by only 1 to 3%, of 24 endings of 6 low-index faces that aren't polar, each in its smallest cell, at chemical potentials midway between those of the film's equilibria with its two neighbouring solids. In rev-vdW-DF2's tests of this slab with Cl, CO and an adatom, a finer k-mesh than the energies' moved an energy of adsorption by up to 0.006 eV (0.5%), a wider cell (where the site was the same) by 0.01 eV (1.0%), and more held layers by 0.03 eV (2.5%), where the percentages are of those energies' mean size.", "method": "Plane-wave PAW DFT. rev-vdW-DF2 made the structures and vibrations, from starts that learned potentials proposed, and r²SCAN+rVV10, optB88-vdW and RPBE are single points on those structures. optB88-vdW is close kin to rev-vdW-DF2, so their agreement shows little, and RPBE has no dispersion, so it binds large fragments too weakly. A star marks what is adsorbed. Each fragment is alone in its cell on a clean face, where a film that grows is crowded and rough. Energies are electronic, with no zero-point energy unless they say so. The slab is Nb27Si60, with its lowest 45 atoms held, in a cell of 1.53 nm² by 22.5 Å, with a dipole correction. Its k-mesh is 2×2 shifted for structures and 3×3 shifted for energies, which are extrapolated from a Gaussian smearing of 0.2 eV. Each energy had a search for lower electronic states. rev-vdW-DF2's also tested for a magnet, and the other methods have spin only where it found one. Free molecules and solids were relaxed in rev-vdW-DF2 too, in cells and meshes of their own, and each method has one cutoff for them and the slab. Atoms count as bonded within 1.22 times the sum of their covalent radii plus 0.1 Å, and hollows of different stacking aren't told apart. Wavenumbers are with the slab held still, so by the reduced mass the stretch of a bond to one of its atoms is too low, by up to about half where that atom is much the lighter.", "search": "The learned potential PET-MAD relaxed 32 starts, which were made by docking it at random sites. Another learned potential relaxed 48 more starts. DFT relaxed 4 of the proposed structures.", "known_errors": ["Against 9 binding energies of H, O and small molecules on Ru, Rh and Ir, derived from measurements, the mean absolute error was 0.33 eV (29% of the mean size) in rev-vdW-DF2, 0.49 (43%) in r²SCAN+rVV10, 0.33 (29%) in optB88-vdW and 0.29 (25%) in RPBE. In rev-vdW-DF2, all of them were too strong. RPBE's error is mostly that of NH₃ and two alkanes, which it binds too weakly or not at all. In rev-vdW-DF2, 7 differences between them of over 0.2 eV (0.61 on average) were 25% off, and 100% had the right sign. So rev-vdW-DF2 missed our pass mark (0.2 eV and 25%, with differences under 50% off and 85% right in sign). Trends between faces are barely tested. No measured case had a halogen, a precursor or a large ligand, or was on Mo or a compound.", "A random 75 early fragments were searched again, about three times as hard and from another seed. In rev-vdW-DF2 that found a state over 0.1 eV lower (3% of a mean formation energy) in 6 of them, by at most 0.8 eV. The larger ones among them had had about 50 to 65 starts on PET-MAD, where later ones have 112."], "formation_energy_eV": {"reaction": "0.5 H2(g) → H*", "rev-vdW-DF2": -0.45, "r²SCAN+rVV10": -0.54, "optB88-vdW": -0.42, "RPBE": -0.32, "range": "0.22 eV, 51% of their mean size (0.12 eV without RPBE)", "signs": "agree"}, "in_rev-vdW-DF2": {"bonded": "H to 1 Nb and 1 Si", "bonds_to_the_slab_Å": {"H1–Si(s)": [1.62], "H1–Nb(s)": [2.05]}, "bader_charge_e": -0.59, "work_function_eV": {"clean": 4.98, "with_it": 4.91}, "d_band_centre_of_the_bonded_atoms_when_clean_eV": 0.64, "largest_move_of_a_slab_atom_Å": 0.13, "wavenumbers_cm-1": "522 961 1453", "poses_and_their_eV_above_it_on_the_structures_mesh": [["H to 1 Nb and 1 Si", 0.0], ["H to 2 Nb", 0.26], ["H to 1 Nb and 1 Si", 0.33], ["H to 1 Si", 0.51]], "structure_Å": "H1 0.00 0.00 0.82; Nb(s) 1.27 0.40 -0.74; Si(s) -1.06 -0.82 -0.09"}, "run_times": ["a search for a fragment's poses with the learned potential PET-MAD (88 atoms): 64 s on 16 vCPUs (AMD EPYC).", "relaxations with a learned potential, and not DFT (88 atoms): 4 s on one shared H100.", "rev-vdW-DF2 relaxation of a slab, 5 runs (87 to 88 atoms): 33 to 66 s each on 16 vCPUs (AMD EPYC).", "rev-vdW-DF2 single point on a slab, with a search for lower electronic states, 3 runs (87 to 88 atoms): 16 to 177 s each on 16 vCPUs (AMD EPYC).", "r²SCAN+rVV10 single point on a slab, with a search for lower electronic states, 2 runs (87 to 88 atoms): 92 to 126 s each on 16 vCPUs (AMD EPYC).", "optB88-vdW single point on a slab, with a search for lower electronic states, 2 runs (87 to 88 atoms): 34 to 36 s each on 16 vCPUs (AMD EPYC).", "RPBE single point on a slab, with a search for lower electronic states, 2 runs (87 to 88 atoms): 23 to 31 s each on 16 vCPUs (AMD EPYC).", "rev-vdW-DF2 force constants of an adsorbate by finite differences in the DFT code (88 atoms): 89 s on 16 vCPUs (AMD EPYC)."]}